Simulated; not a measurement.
{"formula": "Y3GeC", "space_group": "Cmcm", "property": "plasma frequency and Fermi velocity", "method": {"name": "r²SCAN", "program": "The DFT code and BoltzTraP2 26.3.1", "known_error": "In our tests on 28 metals, its plasma frequencies missed the measured ones by 13% in the median and were mostly too high, most of all in the magnets Fe and FeSn, at 1.7 and 2.6 times the measured."}, "notes": ["BoltzTraP2 interpolated the bands from 460 irreducible k-points. The sums over the Fermi surface are at 300 K, without spin–orbit coupling. The plasma frequency is Drude's, unscreened. All electrons are taken to have one mean free path λ, which isn't calculated. Correlations that make electrons heavier are left out.", "These are the figures of the magnetic order that is given, and can change much with that order.", "The remaining notes are on the crystal's structure and ground state.", "r²SCAN can give a metal moments that are too large, or that the real one lacks, and can choose the wrong order."], "values": {"plasma_frequency_eV": 2.71, "rms_fermi_velocity_1e5_m_per_s": 4.13, "resistivity_times_mean_free_path_1e-16_ohm_m2": 32.4, "lowest_plasma_frequency_eV": 1.06, "highest_plasma_frequency_eV": 4.24, "resistivity_times_mean_free_path_along_best_axis_1e-16_ohm_m2": 14.7, "resistivity_times_mean_free_path_along_worst_axis_1e-16_ohm_m2": 108, "spin_polarisation_of_current_percent": 41}, "structure": {"cell": {"a": 3.735, "b": 12.46, "c": 9.543}, "sites": [["Y", "4c", 0, 0.0596, 0.25], ["Y", "8f", 0, 0.3727, 0.0534], ["Ge", "4c", 0, 0.7471, 0.25], ["C", "4a", 0, 0, 0]], "relaxed_in": "r²SCAN", "starting_structure": "a calculated one from the Alexandria database"}, "ground_state": {"method": "r²SCAN", "program": "dft", "energy_above_hull_meV_per_atom": 12, "magnetic_order": "ferromagnetic", "kind_of_order_is_decided_in_this_method": false}, "notes_on_the_results": {"notes": ["The plasma frequency is 4.24 eV along a, 1.70 along b and 1.06 along c, with a root mean square of 2.71.", "The resistivity times λ is 14.7 × 10⁻¹⁶ Ω m² along a, 65.5 along b and 108 along c, with a harmonic mean of 32.4.", "The mean plasma frequency is 2.27 eV for the majority spin and 1.47 eV for the minority spin, which add in squares. In these sums the two spins have 0.28 and 0.08 states per eV and atom, with root-mean-square velocities of 3.96 and 4.68 × 10⁵ m/s. With one relaxation time, the current's spin polarisation is 41%, in favour of the majority spin."]}, "run_times": {"this_property": ["r²SCAN single point with band energies, 5 runs (10 atoms, 432 k-points, spin-polarised): from 18 s (bands at 88 k-points) to 41 s (bands at 460 k-points) on 16 vCPUs, summing to 2.5 min.", "BoltzTraP2, band interpolation and Boltzmann transport, 3 runs (10 atoms, 12 bands): from 4 s (171 irreducible k-points) to 5 s (460 irreducible k-points) on 4 vCPUs (Intel Xeon), summing to 14 s.", "Together these used 42 vCPU-minutes."]}}